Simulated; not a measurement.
{"formula": "C18H24Br4I2S8", "space_group": "C2/m", "property": "relaxed structure and formation energy", "method": {"name": "r²SCAN+rVV10", "program": "dft", "known_error": "On molecular and organic crystals with hydrogen in our tests, none with a Hubbard U, it put 14 formation energies 0.1 eV per atom below their measured enthalpies, and made volumes 5% too small, on average. Its competing phases and elements may have used any of our builds. Put on one zero, their energies agreed within 0.13 meV per atom in nine of ten, but about one magnetic run in fifty ended in another state."}, "notes": ["The values with spin–orbit coupling rest on a further run, with no atom moved. All the others leave it out.", "The hull is built from a list of measured and predicted phases of these elements, in the same method. Most of those were relaxed by a learned potential and then loosely by DFT, which in a few left the potential's cell as it was.", "The formation energy leaves out zero-point energy, which matters with so much hydrogen.", "The cohesive energy is relative to free atoms, and not to free molecules.", "An organic compound can lie far above the hull and still keep, since its bonds change only over high barriers.", "The groups are judged by their atoms' distances, and leave out bonds to metals.", "A label such as C1 counts that element's sites, in the structure's order.", "Our list of phases has no other structure of this formula, so none was compared."], "caution": "Some of these results are doubtful; see the notes after them.", "structure": {"cell": {"a": 13.326, "b": 18.848, "c": 6.181, "beta": 98.16}, "sites": [["C", "4g", 0, 0.0373, 0], ["C", "8j", 0.0417, 0.1686, 0.0811], ["C", "8j", 0.0577, 0.3139, 0.0244], ["C", "8j", 0.112, 0.3226, 0.8245], ["C", "8j", 0.1056, 0.3992, 0.7437], ["H", "8j", 0.0275, 0.4176, 0.7017], ["H", "8j", 0.0799, 0.3582, 0.136], ["H", "8j", 0.0798, 0.2859, 0.6958], ["H", "8j", 0.144, 0.4347, 0.8691], ["H", "8j", 0.1429, 0.4046, 0.5984], ["H", "8j", 0.1915, 0.3078, 0.8686], ["S", "8j", 0.0863, 0.0861, 0.1683], ["S", "8j", 0.1066, 0.2403, 0.2032], ["I", "4i", 0.2103, 0, 0.6771], ["Br", "8j", 0.2011, 0.1434, 0.6662]], "relaxed_in": "r²SCAN+rVV10", "before_relaxation": {"source": "a measured one from the Crystallography Open Database", "space_group": "C2/m", "cell": {"a": 13.19, "b": 18.925, "c": 6.503, "beta": 98.19}, "sites": [["C", "4g", 0, 0.0375, 0], ["C", "8j", 0.0411, 0.1681, 0.0772], ["C", "8j", 0.0551, 0.3132, 0.0302], ["C", "8j", 0.1108, 0.321, 0.8305], ["C", "8j", 0.1111, 0.396, 0.7615], ["H", "8j", 0.0494, 0.4057, 0.6683], ["H", "8j", 0.071, 0.3565, 0.1114], ["H", "8j", 0.0759, 0.2921, 0.719], ["H", "8j", 0.1147, 0.4266, 0.8802], ["H", "8j", 0.1694, 0.4042, 0.6914], ["H", "8j", 0.1808, 0.3042, 0.8621], ["S", "8j", 0.0838, 0.086, 0.1652], ["S", "8j", 0.1045, 0.2399, 0.2006], ["I", "4i", 0.2035, 0, 0.6624], ["Br", "8j", 0.1966, 0.1419, 0.6549]]}}, "values": {"formation_energy_eV_per_atom": -0.061, "energy_above_hull_meV_per_atom": 103, "cohesive_energy_eV_per_atom": 4.14, "band_gap_eV": 0.56, "gap_is_direct": false, "least_direct_gap_eV": 0.68, "density_g_per_cm3": 2.31, "volume_Å3_per_atom": 13.72, "magnetic_order": "none", "formation_energy_with_spin_orbit_eV_per_atom": -0.06, "band_gap_with_spin_orbit_eV": 0.55, "least_direct_gap_with_spin_orbit_eV": 0.68, "covalent_groups_of_non_metals_per_formula_unit": {"C18H24S8": 1, "IBr2": 2}, "dimensions_of_bonding": 0, "is_polar": false, "nearest_neighbours_Å": {"C–H": 1.09, "C–C": 1.39, "C–S": 1.71, "I–Br": 2.71}, "neighbours": {"C1 and C2": "1 C at 1.39 to 1.41 Å and 2 S at 1.71 to 1.72 Å", "C3": "1 H at 1.10 Å, 2 C at 1.52 and 1.53 Å (C–C–C 115°) and 1 S at 1.83 Å", "C4": "2 H at 1.09 Å (107° apart) and 2 C at 1.53 Å (C–C–C 111°)", "C5": "3 H at 1.09 Å and 1 C at 1.53 Å", "H1, H2, H3, H4, H5 and H6": "1 C at 1.09 to 1.10 Å", "S1 and S2": "2 C at 1.71 to 1.83 Å (97 to 103° apart)", "I": "2 Br at 2.71 Å (174° apart)", "Br": "1 I at 2.71 Å"}, "lowest_mixture_of_other_formulas": [{"formula": "(C3H9S)(IBr2)", "space_group": "C2/c", "share_of_atoms": 0.571, "formation_energy_eV_per_atom": -0.225}, {"formula": "C", "share_of_atoms": 0.188}, {"formula": "CH4", "space_group": "I-43m", "share_of_atoms": 0.134, "formation_energy_eV_per_atom": -0.258, "structure_is_from": "the Materials Project"}, {"formula": "S", "share_of_atoms": 0.107}], "energy_above_that_mixture_meV_per_atom": 103}, "measured": ["Measured at an unlisted temperature: a = 13.190 Å, b = 18.925 Å, c = 6.503 Å and β = 98.19° (Kini et al., Journal of Materials Chemistry, 1999; COD 7212984). The relaxed volume is 4.4% smaller. In the measured cell, the relaxed fractional coordinates put every atom but H within 0.15 Å of its measured place, and every H within 0.66 Å. A measured place of H is often rough, above all where it was found with X-rays, which hardly see H and put it too near the atom that it is bonded to."], "notes_on_the_results": {"notes": ["DFT reaches this structure both by itself and after a learned potential has taken the relaxation's first steps. No distortion of lower symmetry was looked for, except any that an order of spins or orbitals brings, so the crystal may be unstable against one.", "With a gap as narrow as this crystal's, r²SCAN+rVV10 can put the wrong valley lowest, as it does in Ge.", "The strongest bonds, judged by their lengths, form separate C₁₈H₂₄S₈ and IBr₂ groups, and the shortest contact between those is H–H at 2.46 Å. That joins two of one kind of part, and not parts of different kinds. Between atoms other than H it is S–Br at 3.38 Å.", "The formation energy is relative to graphite, H₂ molecules, orthorhombic S₈, solid I₂ and solid Br₂.", "No moments survive from a start with parallel spins.", "The band gap is indirect, from the zone-boundary point k = (0.5, 0.5, 0) to the zone-boundary point k = (0, 1, 0.5). The least direct gap lies at the zone-boundary point k = (0, 1, 0.5). Here k is in the reciprocal axes of the conventional cell.", "In our tests on crystals of molecules, so narrow a gap in r²SCAN+rVV10 was typically 25 to 40% narrower than HSE06's, which may itself be too narrow."]}, "run_times": {"relaxation_and_ground_state": ["The learned potential PET-MAD, first guess at the structure, which DFT may not use (56 atoms): 39 s on 4 vCPUs (AMD EPYC).", "r²SCAN+rVV10 single point, 3 runs (56 atoms): from 11 s (12 k-points, spin-polarised) to 17 s (16 k-points, spin-polarised) on 16 vCPUs, summing to 43 s.", "r²SCAN+rVV10 relaxation, 5 runs (56 atoms): from 13 s (16 k-points, 6 steps) to 95 s (30 k-points, 12 steps) on 16 vCPUs, summing to 3.0 min.", "r²SCAN+rVV10 single point with band energies, 3 runs (56 atoms, 32 k-points): from 11 s (bands at 15 k-points) to 21 s (bands at 71 k-points) on 16 vCPUs (AMD EPYC), summing to 48 s.", "r²SCAN+rVV10+SOC single point with band energies (56 atoms, 16 k-points, bands at 11 k-points): 27 s on 16 vCPUs (AMD EPYC).", "Together these used 82 vCPU-minutes."]}}